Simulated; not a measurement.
{"formula": "BaCo3O6", "space_group": "C2/m", "property": "magnetocrystalline anisotropy and orbital moments", "method": {"name": "r²SCAN with spin–orbit coupling, by second variation with a local stand-in for r²SCAN's exchange–correlation kernel in the spins' response", "program": "dft", "known_error": "Our tests hardly cover such a crystal, and so don't give its error."}, "notes": ["These values belong to the calculated collinear order, which may well not be the real one, and another order would have others.", "Orbital moments are means over a site's atoms, within atomic spheres, in second variation, and positive where parallel to the atom's spin.", "The finest k-mesh has 576 points, with 143 empty bands and a smearing of 0.05 eV.", "The anisotropy is for 0 K, and includes the dipolar energy. We haven't tested the orbital moments against measurements.", "The remaining notes are on the crystal's structure and ground state.", "In our tests on oxides, the gap in r²SCAN with a U missed measured ones by 0.5 eV on average, and was about as often too wide as too narrow.", "r²SCAN+U can choose the wrong magnetic order, or give one to a crystal that really has none."], "caution": "Some of these results are doubtful; see the notes after them.", "structure": {"cell": {"a": 4.897, "b": 8.451, "c": 6.326, "beta": 103.55}, "sites": [["Ba", "2a", 0, 0, 0], ["Co", "2d", 0, 0.5, 0.5], ["Co", "4h", 0, 0.1674, 0.5], ["O", "4i", 0.2199, 0, 0.6576], ["O", "8j", 0.2128, 0.3347, 0.6595]], "relaxed_in": "r²SCAN+U (U = 2.3 eV on Co)", "starting_structure": "a guess, made by putting other elements into another crystal's structure, and relaxing or resizing it with learned potentials"}, "values": {"anisotropy_constant_MJ_per_m3": 0.31, "anisotropy_energy_meV_per_magnetic_atom": 0.25, "easy_axis": "[0.08 0 1]", "direction_is_clear_of_the_known_error": null, "orbital_moments_μB": {"spins along [0.08 0 1]": {"Co1": 0.011, "Co2": 0.0}, "spins along [1 0 0.14]": {"Co1": 0.048, "Co2": 0.009}}}, "ground_state": {"method": "r²SCAN+U", "program": "dft", "energy_above_hull_meV_per_atom": 0, "magnetic_order": "antiferromagnetic"}, "notes_on_the_results": {"notes": ["In the calculated order, spins are opposed in 2/3 of the Co1–Co1 pairs at 4.89 Å and in none at 6.33 Å. An element's sites are numbered as they come in the structure. The real crystal's pattern can be another.", "These values may be far off, even in sign, since it is an insulator whose Co has 3 of one spin's d orbitals, and 2 of the other's, over 80% full.", "Spin–orbit coupling is added to the collinear state by second variation. In r²SCAN the spin moments within atomic spheres are Co1 ±0.59 μB. This calculation leaves out the U, so its moments and gap differ from the ground state's. Without spin–orbit coupling, and on a rough k-mesh, the gap is about 0.2 eV.", "The easiest direction comes out as [0.08 0 1]. Spins along [1 0 0.14] cost 0.247 meV per magnetic atom more, and along b, the hardest, 0.248. The barrier between the first two is K = 0.311 MJ/m³, to within about 0.004 from the k-points and their smearing. In our tests on insulators semilocal functionals have missed by as much as this K, so which direction is easiest is in some doubt.", "In meV per magnetic atom, the energy along [1 0 0.14] less that along [0.08 0 1] is made of +0.248 from spin–orbit coupling in second variation and −0.001 from the dipolar fields of every atom's moment, an anion's too (without a sample's shape). Half the change in each element's spin–orbit energy is Ba −0.015, Co +0.234, O +0.018. That splits what two elements cause together equally between them, and would add up to the first part if second order were exact.", "The DFT code's own check of how the spins respond is poor here, so second variation may be far off a self-consistent result."]}, "run_times": {"this_property": ["r²SCAN single point with force-theorem magnetic anisotropy, 6 runs (20 atoms, spin-polarised): from 37 s (40 k-points) to 2.6 min (72 k-points, 576-point k-mesh for the non-self-consistent bands) on 16 vCPUs (AMD EPYC), summing to 8.0 min.", "pymatgen, Ewald sums of magnetic dipoles: 2 s on 4 vCPUs (Intel Xeon).", "Together these used 2.1 vCPU-hours."]}}